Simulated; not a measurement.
{"formula": "Zr2RhIr", "space_group": "Cmcm", "property": "plasma frequency and Fermi velocity", "method": {"name": "r²SCAN", "program": "The DFT code and BoltzTraP2 26.3.1", "known_error": "In our tests on 28 metals, its plasma frequencies missed the measured ones by 13% in the median and were mostly too high, most of all in the magnets Fe and FeSn, at 1.7 and 2.6 times the measured."}, "notes": ["BoltzTraP2 interpolated the bands from 265 irreducible k-points. The sums over the Fermi surface are at 300 K, without spin–orbit coupling. The plasma frequency is Drude's, unscreened. All electrons are taken to have one mean free path λ, which isn't calculated. Correlations that make electrons heavier are left out."], "values": {"plasma_frequency_eV": 4.05, "rms_fermi_velocity_1e5_m_per_s": 5.5, "resistivity_times_mean_free_path_1e-16_ohm_m2": 17.3, "lowest_plasma_frequency_eV": 2.43, "highest_plasma_frequency_eV": 5.36, "resistivity_times_mean_free_path_along_best_axis_1e-16_ohm_m2": 10.1, "resistivity_times_mean_free_path_along_worst_axis_1e-16_ohm_m2": 43.6}, "structure": {"cell": {"a": 3.42, "b": 19.809, "c": 4.31}, "sites": [["Zr", "4c", 0, 0.0617, 0.25], ["Zr", "4c", 0, 0.8042, 0.25], ["Rh", "4c", 0, 0.4443, 0.25], ["Ir", "4c", 0, 0.6676, 0.25]], "relaxed_in": "r²SCAN", "starting_structure": "a calculated one from the Open Quantum Materials Database"}, "ground_state": {"method": "r²SCAN", "program": "dft", "energy_above_hull_meV_per_atom": 0, "magnetic_order": "none"}, "notes_on_the_results": {"notes": ["The plasma frequency is 5.36 eV along a, 3.81 along c and 2.43 along b, with a root mean square of 4.05. On their own k-mesh, these sums have 0.38 states per eV and atom at the Fermi level.", "The resistivity times λ is 10.1 × 10⁻¹⁶ Ω m² along a, 19.3 along c and 43.6 along b, with a harmonic mean of 17.3."]}, "run_times": {"this_property": ["r²SCAN single point with band energies (8 atoms, 384 k-points, bands at 108 k-points): 24 s on 4 vCPUs (AMD EPYC).", "r²SCAN single point with band energies, 2 runs (8 atoms, 384 k-points): 11 s (bands at 265 k-points) and 16 s (bands at 320 k-points) on 16 vCPUs (AMD EPYC).", "BoltzTraP2, band interpolation and Boltzmann transport, 2 runs (8 atoms, 6 bands): 5 s (108 irreducible k-points) and 5 s (265 irreducible k-points) on 4 vCPUs (AMD EPYC).", "Together these used 9.5 vCPU-minutes."]}}